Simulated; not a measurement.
{"formula": "BeSeO3·H2O", "space_group": "P2_12_12_1", "property": "point defect", "of": {"defect": "C on O's site", "site": ["O", "4a", 0.21, 0.8302, 0.8841]}, "method": {"name": "DD-RSH-CAM supercell at one k-point, with the atoms held where r²SCAN left them after a search in PBEsol, and corrected for its size", "program": "VASP 6.6.1, with our DFT code for the band gap and the permittivities, and pydefect 0.10.1 for the correction", "known_error": "Four deep acceptors' levels were 0.4 to 1.2 eV deeper than measured."}, "notes": ["The remaining notes are on the crystal's structure and ground state.", "The gap in r²SCAN is typically 20 to 30% too narrow, by our tests."], "caution": "Some of these results are doubtful; see the notes after them.", "structure": {"cell": {"a": 5.593, "b": 7.524, "c": 7.819}, "sites": [["Be", "4a", 0.114, 0.2383, 0.2323], ["H", "4a", 0.1325, 0.5918, 0.5588], ["H", "4a", 0.2269, 0.5381, 0.1845], ["Se", "4a", 0.2077, 0.0842, 0.5764], ["O", "4a", 0.091, 0.0874, 0.0836], ["O", "4a", 0.1614, 0.767, 0.2117], ["O", "4a", 0.21, 0.8302, 0.8841], ["O", "4a", 0.2336, 0.4152, 0.142]], "relaxed_in": "r²SCAN", "starting_structure": "a calculated one from the Materials Project"}, "values": {"host_band_gap_eV": 8.9, "stable_charges": null, "transition_levels": [{"charges": "+4/+2", "above_valence_band_eV": 2.09, "below_conduction_band_eV": 6.81}, {"charges": "+2/+1", "above_valence_band_eV": 3.06, "below_conduction_band_eV": 5.84}, {"charges": "+1/-1", "above_valence_band_eV": null, "below_conduction_band_eV": null}, {"charges": "-1/-2", "above_valence_band_eV": 5.14, "below_conduction_band_eV": 3.75}]}, "ground_state": {"method": "r²SCAN", "program": "our DFT code", "energy_above_hull_meV_per_atom": 0, "magnetic_order": "none"}, "notes_on_the_results": {"notes": ["Charges from +4 to −2 were calculated, in a supercell of 128 atoms whose images lie 11.2 Å apart. There, at one mean-value k-point, away from Γ, VASP relaxed 24 defect structures with PBEsol, and then, with r²SCAN, the best at each charge that the defect held. A relaxation stops, often at its first step in the second functional, once it is predicted to gain under 4 meV more in the first or 8 meV in the second, and that gain is counted. One that runs out of steps may have up to 50 meV left. The size correction (after Kumagai and Oba) uses a static permittivity of 4.4 to 6.1 by axis. Of three sites it is on the one that is lowest at a charge of −2, by 0.28 and 0.81 eV in PBEsol. Its other charges were started only there, and on another site its levels may differ. Of the four sites that O has, only three were calculated.", "VASP then ran DD-RSH-CAM on seven of the defect's structures and on the perfect cell, with the atoms held. Those are the states that were stable in r²SCAN or might become so, and the hybrid hasn't tested any other charge. The valence-band top is the perfect cell's highest level, moved by r²SCAN's step from its k-point to the true top, and the gap of 8.9 eV is DD-RSH-CAM's by our DFT code. DD-RSH-CAM's share of exact exchange falls from 100% at short range to 36% at long range, which is the inverse of the crystal's electronic permittivity, and is half way between at 0.4 Å.", "The study in r²SCAN has these doubts. The closed shell at a charge of 0 came out unstable beside a stable open one, from whose structure it wasn't started. So a lower form or spin of it may have been missed, and its energy and levels aren't settled. That charge may be the lowest in mid-gap, so the energy there isn't settled. The hybrid ran only on its structures, so a level beside a charge of 0 isn't settled here either.", "As the Fermi level rises through the gap, the defect's charge seems to go from +4 to +2, then +1, then −1, then −2. (+4/+2) lies 2.09 eV above the valence-band top and 6.81 eV below the conduction-band bottom. It takes more than one electron at once, but there the charge +3 lies 0.01 eV higher, so near that a negative U isn't shown. (+2/+1) lies 3.06 eV above the valence-band top and 5.84 eV below the conduction-band bottom. (+1/−1) isn't settled, and came out 4.54 eV above the valence-band top and 4.35 eV below the conduction-band bottom. It takes more than one electron at once, but there the charge 0 lies 0.05 eV higher, so near that a negative U isn't shown. (−1/−2) lies 5.14 eV above the valence-band top and 3.75 eV below the conduction-band bottom.", "Counting from the valence-band top, the study from r²SCAN's energies, in HSE06's gap of 6.6 eV, has (+4/+3) at 0.63 eV; (+3/+2) at 0.84 eV; (+2/+1) at 1.75 eV; (+1/−1) at 3.04 eV; (−1/−2) at 3.61 eV. That puts (+4/+3) 5.95 eV, (+3/+2) 5.74 eV, (+2/+1) 4.83 eV, (+1/−1) 3.54 eV and (−1/−2) 2.97 eV below HSE06's conduction-band bottom. Not all of that study's levels are settled.", "At a charge of −2, it has 1 Be at 1.76 Å and 2 Se at 1.79 to 1.84 Å, where O had 1 Be at 1.63 Å and 1 Se at 1.70 Å, and lies 0.4 Å off the site, and one H atom has moved 1.3 Å towards the defect's site. At a charge of −1, with one unpaired electron and 69% of the atoms' spin on one C, it has 1 Be at 1.82 Å and 2 Se at 1.90 to 1.94 Å, where O had 1 Be at 1.63 Å and 1 Se at 1.70 Å, and lies 0.3 Å off the site, and one H atom has moved 1.3 Å towards the defect's site. At a charge of +1, with one unpaired electron and 66% of the atoms' spin on one Se, it has 1 O at 1.20 Å, where O had 1 Be at 1.63 Å and 1 Se at 1.70 Å (of which 1 Be is now 1.86 Å away and 1 Se is now 2.18 Å away), and lies 0.4 Å off the site, and one O atom has moved 1.5 Å towards the defect's site. At a charge of +2, it has 1 O at 1.18 Å, where O had 1 Be at 1.63 Å and 1 Se at 1.70 Å (of which 1 Be is now 1.88 Å away and 1 Se is now 2.28 Å away), and lies 0.3 Å off the site, and one O atom has moved 1.5 Å towards the defect's site. At a charge of +4, it has 1 O at 1.13 Å, where O had 1 Be at 1.63 Å and 1 Se at 1.70 Å (of which 1 Be is now 3.35 Å away and 1 Se is now 2.73 Å away), and lies 1.0 Å off the site, and one Be atom has moved 2.4 Å away from the defect's site.", "At a charge of +3, DD-RSH-CAM leaves a force of 3.5 eV/Å, net of any in the perfect cell, on an atom of a localised state that misses being stable by 0.01 eV, so that state might gain up to some tenths of an eV by relaxing.", "No charge more positive than +4 was calculated, though it may reach one, so a level may be missing. Only the nearest neighbours are listed, so longer bonds may be left out.", "In the study in r²SCAN, the last hole at a charge of +4 is bound hardly more deeply, if at all, than one that traps itself in the perfect crystal, which gains 0.72 eV with its self-interaction avoided. So it may belong or pass to the host, and that charge may not be stable. In our tests on nine oxides of Zn, Cd or main-group metals, DD-RSH-CAM's gap was always wider than the measured one, by 0.7 eV on average. So this gap may be too wide, and levels may lie nearer one edge or both than is given."]}, "run_times": {"this_property": ["Our DFT code, r²SCAN DFPT permittivity and Born charges with their ground state (32 atoms, 36 k-points, further k-points of its own for the field's response): 14 s on 16 vCPUs (AMD EPYC).", "Our DFT code, RPA@r²SCAN dielectric matrix at one q-point with its ground state (32 atoms, 2 k-points, 1,372 empty bands, 150 eV screening cutoff): 76 s on 16 vCPUs (Intel Xeon).", "Our DFT code, DD-RSH-CAM single point (32 atoms, 16 k-points): 51 s on 16 vCPUs (AMD EPYC).", "Our DFT code, DD-RSH-CAM's screened stand-in single point with band energies (32 atoms, 16 k-points, bands at 1 k-point): 99 s on 16 vCPUs (Intel Xeon).", "Our DFT code, r²SCAN single point (32 atoms, 36 k-points): 30 s on 4 vCPUs (Intel Xeon).", "Our DFT code, HSE06 single point with band energies (32 atoms, 16 k-points, bands at 1 k-point): 62 s on 16 vCPUs (AMD EPYC).", "Our DFT code, r²SCAN single point with band energies (32 atoms, 54 k-points, bands at 4 k-points): 25 s on 4 vCPUs (AMD EPYC).", "Our DFT code, r²SCAN DFPT Γ-point phonons, permittivity and Born charges with their ground state (32 atoms, 36 k-points, further k-points of its own for the field's response): 80 s on 16 vCPUs (AMD EPYC).", "pydefect, finite-size charge corrections, 36 runs: 2 to 3 s each on 4 vCPUs, summing to 95 s.", "Its runs, timed or not, include those on the perfect crystal, and the semilocal search for the defect's structures."]}}